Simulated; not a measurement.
{"formula": "Ag2VCl5", "space_group": "Imm2", "property": "refractive index and optical absorption", "method": {"name": "r²SCAN+U+rVV10 by independent particles, moved to HSE06's gap, without excitons, local fields, phonons or spin–orbit coupling", "program": "dft", "known_error": "We have no test on magnets, and in our tests on 54 other crystals with direct gaps over 1.2 eV, it missed the refractive index measured below the gap by 3% on average."}, "notes": ["HSE06 can hold up moments and open a false gap in a compound that is really a metal, as many with one d electron or a mixed valence are.", "The onsets share the error of HSE06's gap. In our tests on 44 magnetic insulators of 3d metals, HSE06 missed the measured gap, mostly an edge of absorption, by 0.7 eV on average, and was usually too wide.", "The remaining notes are on the crystal's structure and ground state.", "In our tests on five chlorides and bromides, the gap in r²SCAN with a U was up to 1.5 eV too narrow.", "r²SCAN+U+rVV10 can choose the wrong magnetic order, or give one to a crystal that really has none."], "caution": "Some of these results are doubtful; see the notes after them.", "values": {"refractive_index_at_long_wavelengths": 1.95, "electronic_permittivity": 3.81, "refractive_index_at_589_nm": 2.05, "refractive_index_at_589_nm_by_polarisation": {"along a": 1.94, "along b": 2.06, "along c": 2.16}, "birefringence_at_long_wavelengths": 0.146, "birefringence_at_589_nm": 0.22, "abbe_number": null, "onset_of_direct_absorption_at_1_per_μm_eV": 2.39, "onset_above_band_gap_eV": 0.04, "onset_of_direct_absorption_at_10_per_μm_eV": 4.71, "direct_absorption_at_589_nm_per_μm": 0, "efficiency_of_an_ideal_solar_cell_0.5_μm_thick_by_direct_absorption_percent": 13.4}, "structure": {"cell": {"a": 4.914, "b": 9.604, "c": 8.053}, "sites": [["Ag", "4d", 0, 0.2739, 0], ["V", "2a", 0, 0, 0.3228], ["Cl", "2a", 0, 0, 0.0288], ["Cl", "2a", 0, 0, 0.6066], ["Cl", "2b", 0, 0.5, 0.808], ["Cl", "4d", 0, 0.2503, 0.3267]], "relaxed_in": "r²SCAN+U+rVV10 (U = 1 eV on V)", "starting_structure": "a calculated one from the Alexandria database"}, "ground_state": {"method": "r²SCAN+U+rVV10", "program": "dft", "energy_above_hull_meV_per_atom": 98, "magnetic_order": "antiferromagnetic"}, "notes_on_the_results": {"notes": ["Every transition is moved up by 1.31 eV, which makes the least direct gap 2.37 eV, as in HSE06. That is also its band gap, to within 0.02 eV.", "The transition across r²SCAN+U+rVV10's least direct gap is forbidden or nearly so: its Kane energy 2|p|²/m is under 0.01 eV. No transition at that point up to 3.0 eV higher has a mean Kane energy of 1 eV.", "The polarisations' onsets lie close together: their spread, from where one reaches 1 per μm to where all do, is 0.08 eV.", "Up to 9 eV, the mean ε₂, smoothed by 0.1 eV, has 5 peaks, of which the lowest in energy and the most prominent are 0.75 at 2.5 eV, 0.75 at 3.1 eV, 3.1 at 7.1 eV and 3.0 at 8.3 eV.", "The mean index rises by 0.0484 from 656 to 486 nm, for an Abbe number of 21.8, which doesn't count, since the crystal absorbs at or near those wavelengths.", "Sunlight (AM1.5G) offers 8.1 mA/cm² above the band gap of 2.36 eV, of which a film 500 nm thick on a mirror, with no reflection at its front, absorbs 7.1. With only the radiative loss of a perfect absorber with that gap, a film's efficiency would be 13.4%. That is as uncertain as the absorption near the edge.", "The shift exceeds the gap that it corrects, so the strength of the absorption near the edge is uncertain. Where that absorption is strong, the index is uncertain too, even at long wavelengths. In a magnet one shift for all transitions is crude, and those within an ion's own shell, which colour many such crystals, are missing.", "The order of its spins splits polarisations that the given structure makes alike, so the spread of the onsets is unsure, and the birefringence may owe something to that order.", "The remaining notes are on the crystal's structure and ground state.", "The crystal's relaxation moved far from the starting structure.", "The crystal's relaxation began in space group Cm with 8 atoms in the primitive cell, and ended within 0.03 Å of the higher symmetry of space group Imm2."]}, "run_times": {"this_property": ["HSE06 single point with band energies (16 atoms, 3×3×3 k-mesh, bands at 5 k-points, spin-polarised): 72 s on 16 vCPUs (Intel Xeon).", "r²SCAN+U+rVV10 single point with independent-particle optics (16 atoms, 128 k-points, 32-point k-mesh for the optics, 167 bands, k·p interpolation between the k-points, spin-polarised): 1.9 min on 16 vCPUs (Intel Xeon).", "r²SCAN+U+rVV10 single point with independent-particle optics (16 atoms, 128 k-points, 1 k-point for the optics, 34 empty bands, spin-polarised): 1.9 min on 16 vCPUs (Intel Xeon).", "Together these used 80 vCPU-minutes."]}}